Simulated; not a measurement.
{"formula": "Tl3MnV2F9", "space_group": "P-3m1", "property": "Bader charges", "method": {"name": "r²SCAN+U (U = 1.7 eV on Mn and 1 eV on V), with Bader's analysis of the density", "program": "our DFT code", "known_error": "In our tests on over 100 crystals, our DFT code's and VASP's mean charges of an element differed by 0.01 e in the median, and by about 0.3 e at most, in perchlorates, where our DFT code's match a calculation with all the electrons."}, "notes": ["A Bader charge is not an oxidation state: in a salt it's usually smaller, and in an alloy it also counts how the atoms share the space.", "Our own script averages the atoms' charges, and gives any maximum of the density on a bond between two like atoms of a non-metal or metalloid to those atoms.", "The values leave out spin–orbit coupling.", "The remaining notes are on the crystal's structure and ground state.", "In our tests on five chlorides and bromides, the gap in r²SCAN with a U was up to 1.5 eV too narrow. We have tested no fluoride, whose gap may be several eV too narrow.", "With spin–orbit coupling a gap in r²SCAN+U is usually too narrow, so it needn't be nearer the real one than the gap without.", "r²SCAN+U can choose the wrong magnetic order, or give one to a crystal that really has none."], "caution": "The crystal's structure or ground state is in some doubt; see the notes after the results.", "structure": {"cell": {"a": 5.951, "c": 7.289}, "sites": [["Tl", "1a", 0, 0, 0], ["Tl", "2d", "1/3", "2/3", 0.3316], ["Mn", "1b", 0, 0, 0.5], ["V", "2d", "1/3", "2/3", 0.835], ["F", "3e", 0.5, 0, 0], ["F", "6i", 0.1678, 0.8322, 0.6686]], "relaxed_in": "r²SCAN+U (U = 1.7 eV on Mn and 1 eV on V)", "starting_structure": "a calculated one from the Alexandria database"}, "values": {"mean_charges_e": {"Tl": 0.88, "Mn": 1.65, "V": 1.63, "F": -0.84}, "mean_basin_volumes_Å3": {"Tl": 25.2, "Mn": 9.6, "V": 10.0, "F": 13.1}}, "ground_state": {"method": "r²SCAN+U", "program": "our DFT code", "energy_above_hull_meV_per_atom": 1, "magnetic_order": "ferrimagnetic", "kind_of_order_is_decided_in_this_method": false}, "notes_on_the_results": {"notes": ["The remaining notes are on the crystal's structure and ground state.", "The magnetic order is undecided, since the lowest states are too close to rank with confidence.", "In rougher runs, whose k-points may differ, another magnetic order lies only 0.2 meV per Mn or V atom above the one that is given, and has a gap in r²SCAN+U that is about 0.3 eV narrower."]}, "run_times": {"this_property": ["Our DFT code, r²SCAN+U single point with Bader charges (15 atoms, 288 k-points, spin-polarised): 44 s on 16 vCPUs (Intel Xeon)."]}}